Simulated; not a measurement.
{"formula": "GeSe", "space_group": "Pnma", "property": "Bader charges", "method": {"name": "r²SCAN+rVV10, with Bader's analysis of the density", "program": "our DFT code", "known_error": "In our tests on over 100 crystals, our DFT code's and VASP's mean charges of an element differed by 0.01 e in the median, and by about 0.3 e at most, in perchlorates, where our DFT code's match a calculation with all the electrons."}, "notes": ["A Bader charge is not an oxidation state: in a salt it's usually smaller, and in an alloy it also counts how the atoms share the space.", "Our own script averages the atoms' charges, and gives any maximum of the density on a bond between two like atoms of a non-metal or metalloid to those atoms.", "The remaining notes are on the crystal's structure and ground state.", "A real form can lie above another if it is made at high pressure or temperature. DFT can also misrank two forms, as r²SCAN puts rutile above anatase, and hcp Co above bcc."], "caution": "The crystal's structure or ground state is in some doubt; see the notes after the results.", "structure": {"cell": {"a": 10.957, "b": 3.798, "c": 4.547}, "sites": [["Ge", "4c", 0.1242, 0.25, 0.1164], ["Se", "4c", 0.3518, 0.25, 0.9896]], "relaxed_in": "r²SCAN+rVV10", "starting_structure": "a measured one from the Crystallography Open Database"}, "values": {"mean_charges_e": {"Ge": 0.68, "Se": -0.68}, "mean_basin_volumes_Å3": {"Ge": 19.9, "Se": 27.4}}, "ground_state": {"method": "r²SCAN+rVV10", "program": "our DFT code", "energy_above_hull_meV_per_atom": 29, "magnetic_order": "none"}, "notes_on_the_results": {"notes": ["The remaining notes are on the crystal's structure and ground state.", "The crystal lies 29 meV per atom above another structure of this formula, one from Alexandria in space group R-3m.", "At its size, the gap in r²SCAN+rVV10 is typically 20 to 40% too narrow, by our tests, and can be under half the real one."]}, "run_times": {"this_property": ["Our DFT code, r²SCAN+rVV10 single point with Bader charges (8 atoms, 210 k-points): 29 s on 4 vCPUs (AMD EPYC)."]}}